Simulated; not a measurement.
{"material": "Hf0.5Zr0.5O2 with Al on 6.25% of the cation sites, Ti on 3.12% of the cation sites and compensating vacancies on 1.56% of the O sites, stress-free", "series": ["Hf0.5Zr0.5O2 with 2 Al on cation sites, 1 X on cation sites and 1 anion vacancy, in a cell of 32 formula units, stress-free: the element X changes", "Fluorite oxides with 2 Al on cation sites, 1 Ti on cation sites and 1 anion vacancy, in a cell of 32 formula units, stress-free: the host changes", "Hf0.5Zr0.5O2 with 2 X on cation sites, 1 Ti on cation sites and 1 anion vacancy, in a cell of 32 formula units, stress-free: the element X changes", "Hf0.5Zr0.5O2 with 2n Al on cation sites, n Ti on cation sites and n anion vacancies, in a cell of 32 formula units, stress-free: the number n changes"], "method": "Plane-wave PAW DFT in our DFT code, with static nuclei, in a neutral periodic cell of 32 formula units, Zr15Hf14Al2TiO63. Structures were searched with the learned potential PET-MAD, which also proposed the steps, and relaxed on r²SCAN+rVV10's forces at the k-point (¼, ¼, ¼). Values in r²SCAN, PBEsol and LDA are each relaxed again in that functional, on its own lattice, and HSE06's are single points on the r²SCAN+rVV10 structures. Energies, gaps and charges are taken on four k-points that include Γ, after a search for lower electronic states, which also tries spin in the main method, and in the others if the gap is narrow. A gap is between the last filled and the first empty level there, a defect's included. The smooth cutoff is centred at 570 eV, or 510 eV in HSE06. The cell's edges are free and its angles held. The polar phase's long axis is a, its polar and spacer layers alternate along b, and its polar axis is c. Space groups are those of the pure oxides. The starting state was tested for a plateau by relaxing its atoms further, towards 0.001 eV/Å, and then its cell if they moved, and any fall of over 0.5 meV per formula unit was kept. The reversed states and any minimum on a route weren't tested so. The cations are in one fixed quasi-random arrangement. Coordinations are Hoppe's effective ones, with their weighted bond lengths. The dopants' and vacancies' sites aren't searched again in the reversed state, so it can differ in energy. Uniform reversal is a climbing elastic band on which the rows of anions along c are held in step, as is the ions' net shift along a and b. The atoms are otherwise free. A barrier is its top over the starting state. That top wasn't tested for a second unstable direction, so a lower way may lie beside it. The polarisation is half the charge that a reversal moves along c, by Berry phases. Those phases, and the images' and the reversed state's energies, are at (¼, ¼, ¼). The steepest slope is the field along c at which the band's own path would run downhill throughout. Nothing is relaxed in a field, so it only estimates the intrinsic coercive field. Real films switch by nuclei and moving walls, at lower fields. The free path holds no atoms, and its barrier depends on the cell's size. It was searched with PET-MAD, on which its way between the saddles rests. The other methods have only the saddle that is highest in the main one.", "known_errors": ["The checks against measurements give mean differences, for r²SCAN+rVV10 unless another method is named. Our marks were set beforehand. A value's is in brackets, and changes between compositions or stresses have to be within 50% of their size, with 80% going the right way.", "The polarisation by the tetragonal route, against spontaneous ones inferred from Y-doped HfO2 films: 12% off on 3 values (mark 20%). This met our marks.", "That polarisation, against √3 times the remanent one of (111) HfO2 films with Ce, Y or Zr: 2.1 times as large on 5 values (mark 20%); the changes are 46% off; 2 of 2 go the right way. This missed our marks. A remanent value counts only the part of a film that is polar and switches.", "The steepest slope of a uniform reversal's energy against its polarisation, on the route where it's least, against the coercive fields along c of (111) HfO2 films with Ce, Y or Zr: 7.7 times as large on 5 values (mark 50%). This missed our marks. Films switch by nuclei and moving walls.", "Barriers have no measured values. Other dopants weren't checked, nor the effects of vacancies or strain.", "VASP's r²SCAN+rVV10 differs by 4% on 22 barriers (of 74 meV per formula unit on average).", "In undoped crystals, on 24 barriers (of 106 meV per formula unit on average), the differences from the RPA are 5% for r²SCAN+rVV10, 7% for r²SCAN, 5% for PBEsol, 9% for LDA and 12% for HSE06.", "The free path is searched twice, the second time harder, and the lower sound one is kept. ", "Our DFT code warns that the Berry phases' mesh is coarse, but 2×2×4 k-points changed 15 polarisations by 0.3% at most.", "Another quasi-random arrangement of the dopants changed 48 uniform barriers by 11% on average, and 37 meV per formula unit at most."], "starting_state": {"r²SCAN+rVV10": {"a_b_c_A": [5.245, 5.007, 5.049], "volume_per_cation_site_A3": 33.14, "by_element": {"Al": {"coordination": 5.0, "bond_A": 1.905, "bader_charge_e": 2.59}, "Hf": {"coordination": 6.6, "bond_A": 2.124, "bader_charge_e": 2.73}, "Zr": {"coordination": 6.5, "bond_A": 2.133, "bader_charge_e": 2.69}, "Ti": {"coordination": 5.5, "bond_A": 1.949, "bader_charge_e": 2.35}, "O": {"coordination": 3.2, "bond_A": 2.105, "bader_charge_e": -1.36}}, "mean_anion_shifts_from_fluorite_A": {"tetragonal_along_a": 0.361, "polar_along_c": 0.228, "antipolar_along_c": 0.245}}, "gap_eV": {"r²SCAN+rVV10": 3.71, "HSE06": 5.0}}, "uniform_reversal": {"by the tetragonal structure": {"motion": "The threefold oxygens go back through their fluorite sites, and the same layers end polar.", "barrier_meV_per_formula_unit": {"r²SCAN+rVV10": 55.5, "r²SCAN": 53.1, "PBEsol": 54.5, "LDA": 55.6, "HSE06": 53.1}, "polarisation_uC_per_cm2": {"r²SCAN+rVV10": 42.6, "PBEsol": 44.5, "LDA": 47.6}, "steepest_slope_as_a_field_there_and_back_MV_per_cm": {"r²SCAN+rVV10": [10.0, 6.0], "r²SCAN": [13.5, 5.6], "PBEsol": [10.0, 7.5], "LDA": [9.6, 6.9]}, "reversed_state's_energy_meV_per_formula_unit": {"r²SCAN+rVV10": 44.1, "r²SCAN": 42.8, "PBEsol": 39.2, "LDA": 40.8}, "r²SCAN+rVV10": {"tetragonal_minimum": "a distorted one, in which only 63% of the Hf and Zr that could have eight bonds keep them", "anions'_mean_travel_against_the_cations_A": 0.456, "effective_charge_of_an_anion_over_that_travel_e": -1.96, "images": {"charge_switched_uC_per_cm2": [0.0, 6.3, 12.7, 19.1, 23.9, 33.3, 41.0, 46.8, 55.6, 64.2, 71.1, 79.2, 85.2], "energy_meV_per_formula_unit": [0.0, 4.3, 12.5, 18.5, 19.6, 14.6, 10.6, 18.5, 36.4, 50.9, 55.7, 49.6, 44.1], "largest_force_left_eV_per_A": 0.04}}, "top": {"r²SCAN+rVV10": {"a_b_c_A": [5.24, 5.036, 5.045], "volume_per_cation_site_A3": 33.28, "by_element": {"Al": {"coordination": 4.5, "bond_A": 1.891, "bader_charge_e": 2.59}, "Hf": {"coordination": 6.3, "bond_A": 2.118, "bader_charge_e": 2.73}, "Zr": {"coordination": 6.1, "bond_A": 2.119, "bader_charge_e": 2.68}, "Ti": {"coordination": 4.8, "bond_A": 1.942, "bader_charge_e": 2.35}, "O": {"coordination": 3.1, "bond_A": 2.096, "bader_charge_e": -1.36}}, "mean_anion_shifts_from_fluorite_A": {"tetragonal_along_a": 0.342, "polar_along_c": -0.15, "antipolar_along_c": -0.148}}, "gap_eV": {"r²SCAN+rVV10": 3.5, "HSE06": 4.79}}}, "with the layers changing roles": {"motion": "The spacer layers turn polar as the polar ones turn into spacers. Halfway is the Pbcn structure, or the tetragonal one where the antipolar shift vanishes.", "barrier_meV_per_formula_unit": {"r²SCAN+rVV10": 37.8, "r²SCAN": 31.9, "PBEsol": 39.2, "LDA": 38.7, "HSE06": 37.0}, "polarisation_uC_per_cm2": {"r²SCAN+rVV10": 41.4, "r²SCAN": 36.9, "PBEsol": 43.2, "LDA": 45.6}, "steepest_slope_as_a_field_there_and_back_MV_per_cm": {"r²SCAN+rVV10": [7.3, 5.9], "r²SCAN": [7.5, 5.5], "PBEsol": [7.7, 6.2], "LDA": [7.4, 5.9]}, "reversed_state's_energy_meV_per_formula_unit": {"r²SCAN+rVV10": 21.2, "r²SCAN": 19.0, "PBEsol": 20.7, "LDA": 23.4}, "antipolar_shift_near_halfway_A": {"r²SCAN+rVV10": 0.04, "r²SCAN": 0.06, "PBEsol": 0.04, "LDA": 0.03}, "r²SCAN+rVV10": {"anions'_mean_travel_against_the_cations_A": 0.445, "effective_charge_of_an_anion_over_that_travel_e": -1.96, "images": {"charge_switched_uC_per_cm2": [0.0, 2.5, 6.8, 12.2, 17.0, 23.0, 29.4, 38.2, 47.6, 55.1, 61.7, 68.0, 73.2, 78.1, 82.8], "energy_meV_per_formula_unit": [0.0, 1.1, 5.9, 13.6, 20.6, 25.7, 26.9, 26.1, 30.5, 35.9, 37.9, 35.4, 29.6, 24.1, 21.2], "largest_force_left_eV_per_A": 0.06}}, "top": {"r²SCAN+rVV10": {"a_b_c_A": [5.228, 5.029, 5.048], "volume_per_cation_site_A3": 33.18, "by_element": {"Al": {"coordination": 4.6, "bond_A": 1.878, "bader_charge_e": 2.59}, "Hf": {"coordination": 6.1, "bond_A": 2.112, "bader_charge_e": 2.73}, "Zr": {"coordination": 6.2, "bond_A": 2.13, "bader_charge_e": 2.69}, "Ti": {"coordination": 5.4, "bond_A": 1.954, "bader_charge_e": 2.36}, "O": {"coordination": 3.0, "bond_A": 2.095, "bader_charge_e": -1.37}}, "mean_anion_shifts_from_fluorite_A": {"tetragonal_along_a": 0.325, "polar_along_c": -0.097, "antipolar_along_c": 0.118}}, "gap_eV": {"r²SCAN+rVV10": 3.53, "HSE06": 4.83}}}, "across the cation planes": {"motion": "The threefold oxygens go on through a plane of cations, by the Pbcm structure. That moves charge the opposite way to the other two routes.", "barrier_meV_per_formula_unit": {"r²SCAN+rVV10": 140.0, "r²SCAN": 153.7, "PBEsol": 138.1, "LDA": 132.6, "HSE06": 169.7}, "polarisation_uC_per_cm2": {"r²SCAN+rVV10": 75.2, "r²SCAN": 76.8, "PBEsol": 73.5, "LDA": 73.2}, "steepest_slope_as_a_field_there_and_back_MV_per_cm": {"r²SCAN+rVV10": [15.9, 15.0], "r²SCAN": [16.4, 15.5], "PBEsol": [16.5, 14.9], "LDA": [17.1, 15.6]}, "reversed_state's_energy_meV_per_formula_unit": {"r²SCAN+rVV10": 10.6, "r²SCAN": 10.1, "PBEsol": 9.5, "LDA": 10.0}, "r²SCAN+rVV10": {"anions'_mean_travel_against_the_cations_A": 0.783, "effective_charge_of_an_anion_over_that_travel_e": -2.02, "images": {"charge_switched_uC_per_cm2": [0.0, 7.9, 19.3, 34.4, 53.5, 77.0, 97.3, 115.6, 130.2, 142.3, 150.4], "energy_meV_per_formula_unit": [0.0, 7.7, 38.1, 84.8, 123.0, 140.0, 125.2, 90.8, 50.7, 18.4, 10.6], "largest_force_left_eV_per_A": 0.04}}, "top": {"r²SCAN+rVV10": {"a_b_c_A": [5.238, 4.937, 4.998], "volume_per_cation_site_A3": 32.31, "by_element": {"Al": {"coordination": 4.7, "bond_A": 1.896, "bader_charge_e": 2.59}, "Hf": {"coordination": 6.3, "bond_A": 2.119, "bader_charge_e": 2.72}, "Zr": {"coordination": 6.2, "bond_A": 2.126, "bader_charge_e": 2.67}, "Ti": {"coordination": 5.4, "bond_A": 1.971, "bader_charge_e": 2.33}, "O": {"coordination": 3.1, "bond_A": 2.088, "bader_charge_e": -1.36}}, "mean_anion_shifts_from_fluorite_A": {"tetragonal_along_a": 0.367, "polar_along_c": 0.62, "antipolar_along_c": 0.623}}, "gap_eV": {"r²SCAN+rVV10": 3.43, "HSE06": 4.71}}}}, "easiest_uniform_route": {"r²SCAN+rVV10": "with the layers changing roles", "r²SCAN": "with the layers changing roles", "PBEsol": "with the layers changing roles", "LDA": "with the layers changing roles", "HSE06": "with the layers changing roles"}, "lowest_free_path_found": {"search": "PET-MAD relaxed 14 paths, towards 3 reversed states. The one that was kept, by its r²SCAN+rVV10 top, began as the route with the layers changing roles, taken as a moving front. It has 2 high summits in PET-MAD, of which r²SCAN+rVV10 refined 1.", "barrier_meV_per_formula_unit": {"r²SCAN+rVV10": 24.4, "r²SCAN": 21.9, "PBEsol": 25.6, "LDA": 26.2, "HSE06": 22.1}, "r²SCAN+rVV10": {"barrier_eV_per_cell": 0.78, "barrier_over_the_lowest_uniform_one": 0.65, "rows_of_oxygen_at_the_top": {"under a fifth of the way": 1, "on their way": 7, "over four fifths of the way": 8}}, "top": {"r²SCAN+rVV10": {"a_b_c_A": [5.242, 5.02, 5.058], "volume_per_cation_site_A3": 33.28, "by_element": {"Al": {"coordination": 4.7, "bond_A": 1.872, "bader_charge_e": 2.59}, "Hf": {"coordination": 6.2, "bond_A": 2.11, "bader_charge_e": 2.73}, "Zr": {"coordination": 6.3, "bond_A": 2.133, "bader_charge_e": 2.69}, "Ti": {"coordination": 5.6, "bond_A": 1.947, "bader_charge_e": 2.36}, "O": {"coordination": 3.1, "bond_A": 2.094, "bader_charge_e": -1.37}}, "mean_anion_shifts_from_fluorite_A": {"tetragonal_along_a": 0.343, "polar_along_c": -0.119, "antipolar_along_c": 0.151}}, "gap_eV": {"r²SCAN+rVV10": 3.64, "HSE06": 4.92}}}, "changes": {"from": "Hf0.5Zr0.5O2, stress-free", "the barrier to uniform reversal by the tetragonal structure, in meV per formula unit": {"r²SCAN+rVV10": -6.7, "r²SCAN": -8.0, "PBEsol": -4.7, "LDA": -1.3, "HSE06": -6.3, "methods_agree_on_the_sign": "too close to tell"}, "the barrier to uniform reversal with the layers changing roles, in meV per formula unit": "Not compared, as the two cases' bands pass by different structures halfway.", "the barrier to uniform reversal across the cation planes, in meV per formula unit": {"r²SCAN+rVV10": -8.2, "r²SCAN": -8.1, "PBEsol": -14.3, "LDA": -15.7, "HSE06": -11.8, "methods_agree_on_the_sign": "yes"}, "the barrier on the lowest free path found, in meV per formula unit": {"methods_agree_on_the_sign": "yes", "note": "The two paths lead to different reversed states, by different routes, which the methods can rank differently."}, "the polarisation that reverses by the tetragonal structure, in μC/cm²": {"r²SCAN+rVV10": -11.2, "r²SCAN": -12.5, "PBEsol": -10.0, "LDA": -9.1, "methods_agree_on_the_sign": "yes"}, "the polarisation that reverses across the cation planes, in μC/cm²": {"r²SCAN+rVV10": 7.9, "r²SCAN": 8.3, "PBEsol": 6.5, "LDA": 6.5, "methods_agree_on_the_sign": "yes"}}, "r²SCAN+rVV10_structure_at_the_top_with_the_layers_changing_roles": {"cell_A": [[10.456, 0.0, 0.0], [0.0, 10.058, 0.0], [0.0, 0.0, 10.096]], "fractional_positions": {"Al": "0.9997 0.9995 0.0111; 0.5249 0.5039 0.5239", "Hf": "0.0112 0.9950 0.5279; 0.9948 0.2432 0.7767; 0.0045 0.4942 0.5183; 0.9952 0.7617 0.2608; 0.2595 0.2660 0.5223; 0.2598 0.7429 0.5121; 0.4941 0.2699 0.2928; 0.4906 0.2631 0.7785; 0.5130 0.4987 0.0301; 0.4955 0.7487 0.2736; 0.7352 0.9977 0.7745; 0.7578 0.2482 0.0214; 0.7603 0.2481 0.5195; 0.7546 0.7566 0.0234", "Zr": "0.9980 0.2406 0.2582; 0.0052 0.5001 0.0189; 0.9776 0.7515 0.7672; 0.2462 0.0097 0.2719; 0.2607 0.0166 0.7570; 0.2640 0.2707 0.0379; 0.2401 0.4989 0.7684; 0.2619 0.7515 0.0239; 0.4989 0.0029 0.0252; 0.5059 0.9976 0.5203; 0.4878 0.7445 0.7623; 0.7430 0.9969 0.2703; 0.7487 0.4936 0.2728; 0.7365 0.4942 0.7673; 0.7554 0.7529 0.5188", "Ti": "0.2247 0.5089 0.2745", "O": "0.1606 0.1362 0.1412; 0.0897 0.1099 0.3792; 0.1595 0.1200 0.6213; 0.0860 0.0806 0.8746; 0.1045 0.3824 0.1504; 0.1568 0.3789 0.3956; 0.0956 0.3683 0.6462; 0.1441 0.3681 0.8977; 0.1622 0.6203 0.1363; 0.0826 0.6116 0.3707; 0.1551 0.6133 0.6214; 0.0930 0.6399 0.8877; 0.0951 0.8769 0.1044; 0.1490 0.8639 0.3862; 0.1062 0.8740 0.6667; 0.4139 0.1507 0.1376; 0.3446 0.1409 0.3870; 0.4063 0.1231 0.6445; 0.3368 0.1475 0.8890; 0.3533 0.4043 0.1680; 0.4138 0.3859 0.4327; 0.3391 0.3603 0.6727; 0.3967 0.3912 0.9082; 0.4168 0.6549 0.1108; 0.3278 0.6356 0.3555; 0.4103 0.6188 0.6139; 0.3333 0.6448 0.8674; 0.3477 0.8937 0.1408; 0.3980 0.8788 0.3911; 0.3521 0.8725 0.6357; 0.3784 0.8867 0.8884; 0.6637 0.1051 0.1202; 0.5914 0.1160 0.3789; 0.6596 0.1155 0.6283; 0.5834 0.1094 0.8748; 0.6046 0.3644 0.1512; 0.6552 0.3666 0.3985; 0.5894 0.3798 0.6474; 0.6446 0.3637 0.8992; 0.6632 0.6098 0.1241; 0.5807 0.6030 0.3769; 0.6551 0.6141 0.6208; 0.5815 0.6053 0.8706; 0.5976 0.8661 0.1441; 0.6447 0.8660 0.3935; 0.6014 0.8703 0.6456; 0.6411 0.8641 0.8951; 0.9160 0.1198 0.1141; 0.8417 0.1373 0.3721; 0.9132 0.1343 0.6258; 0.8337 0.1439 0.8676; 0.8555 0.3710 0.1456; 0.9038 0.3781 0.3928; 0.8485 0.3767 0.6459; 0.8982 0.3819 0.8950; 0.9101 0.6329 0.1262; 0.8383 0.6411 0.3723; 0.9038 0.6319 0.6254; 0.8329 0.6391 0.8748; 0.8459 0.8673 0.1586; 0.9026 0.8824 0.3995; 0.8505 0.8811 0.6487; 0.9012 0.8876 0.9066"}}, "run_times": ["tighter r²SCAN+rVV10 relaxations of the phases in our DFT code, 12 runs (95 atoms): 66 to 105 s each on 8 vCPUs (AMD EPYC 9755, Intel Xeon 6975P-C).", "one route's r²SCAN+rVV10 relaxations and elastic bands in our DFT code, with starts and steps from PET-MAD, 4 runs (95 atoms): 574 to 2,130 s each on 8 vCPUs (AMD EPYC 9755, Intel Xeon 6975P-C).", "a search for paths with PET-MAD, and its r²SCAN+rVV10 saddles in our DFT code, 2 runs (95 atoms): 1,004 to 1,628 s each on 16 vCPUs (AMD EPYC 9755, Intel Xeon 6975P-C).", "r²SCAN+rVV10 single points in our DFT code, with a search for lower electronic states and Bader charges (95 atoms): 1,616 s on 8 vCPUs (AMD EPYC 9755).", "the phases, bands and saddle relaxed again in r²SCAN, in our DFT code, with steps from PET-MAD (95 atoms): 2,591 s on 8 vCPUs (AMD EPYC 9755).", "tighter r²SCAN relaxations of the phases in our DFT code (95 atoms): 286 s on 8 vCPUs (AMD EPYC 9755).", "r²SCAN single points in our DFT code, with a search for lower electronic states (95 atoms): 728 s on 8 vCPUs (AMD EPYC 9755).", "the phases, bands and saddle relaxed again in PBEsol, in our DFT code, with steps from PET-MAD (95 atoms): 2,718 s on 8 vCPUs (Intel Xeon Platinum 8488C).", "tighter PBEsol relaxations of the phases in our DFT code (95 atoms): 410 s on 8 vCPUs (Intel Xeon Platinum 8488C).", "PBEsol single points in our DFT code, with a search for lower electronic states (95 atoms): 269 s on 8 vCPUs (AMD EPYC 9755).", "the phases, bands and saddle relaxed again in LDA, in our DFT code, with steps from PET-MAD (95 atoms): 1,453 s on 8 vCPUs (AMD EPYC 9755).", "tighter LDA relaxations of the phases in our DFT code (95 atoms): 176 s on 8 vCPUs (AMD EPYC 9755).", "LDA single points in our DFT code, with a search for lower electronic states (95 atoms): 255 s on 8 vCPUs (Intel Xeon Platinum 8488C).", "HSE06 single points in our DFT code, with a search for lower electronic states, 2 runs (95 atoms): 14 to 65 s each on one H100.", "r²SCAN+rVV10 single points in our DFT code, with a search for lower electronic states and Berry phases (95 atoms): 2,965 s on 8 vCPUs (AMD EPYC 9755).", "r²SCAN single points in our DFT code, with a search for lower electronic states and Berry phases (95 atoms): 2,609 s on 8 vCPUs (AMD EPYC 9755).", "PBEsol single points in our DFT code, with a search for lower electronic states and Berry phases (95 atoms): 539 s on 8 vCPUs (AMD EPYC 9755).", "LDA single points in our DFT code, with a search for lower electronic states and Berry phases (95 atoms): 598 s on 8 vCPUs (AMD EPYC 9755).", "r²SCAN+rVV10 single points in our DFT code, with a search for lower electronic states, 2 runs (95 atoms): 237 to 284 s each on 8 vCPUs (AMD EPYC 9755)."]}